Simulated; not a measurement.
{"formula": "TiCo2Zn", "space_group": "Fm-3m", "property": "orbital make-up of the electronic states", "method": {"name": "r²SCAN, with Löwdin's projections of the states", "program": "our DFT code", "known_error": "In our tests on 61 crystals, our DFT code and VASP agreed within 0.05 eV on a centre and 1 point on a share nine times in ten, but another choice of orbitals often changes a share by 10 to 60% of itself, and typically moves a centre by 0.1 eV, or by 0.3 for an early metal's d and 0.7 for a metal's p."}, "notes": ["Our DFT code projects the states on free atoms' orbitals, made orthogonal by Löwdin's method, and our own script averages over energy, so counts and shares are approximate.", "A shell's centre is the mean energy of the middle 80% of its filled states, over all its element's atoms, and its marks are the means around their 10% and 90% points. Its count includes its share of the bonds, so a formally empty shell has one too.", "In our tests against measurement (in arXiv:1505.05245 and arXiv:2007.11150), r²SCAN put the d states of Zn and Cd 1.6 to 3.2 eV too high.", "Energies are from the Fermi level, and states are counted down to −12 eV, or −17 for Ti 3d and Zn 3d. A shell may have gaps between its marks, so its centre is a mean and needn't be a level. Weight in a distant band can pull a mark far out, and the centre too.", "Densities of states are of both spins, and are converged to about 5%, except beside narrow peaks and in dips. Those at the Fermi level are averaged over about 0.1 eV, so beside a steep edge they take in its tail.", "The rest of the states lies in shells that aren't named, such as most elements' outer s, or in no orbital, as between the atoms. Most metals' empty p shells aren't projected on, so their neighbours' counts and shares take in part of that weight.", "The remaining notes are on the crystal's structure and ground state.", "r²SCAN can give a metal moments that are too large, or that the real one lacks, and can choose the wrong order."], "caution": "The crystal's structure or ground state is in some doubt; see the notes after the results.", "values": {"filled_shells": {"Ti 3d": {"electrons_per_atom": 3.1, "centre_eV": -1.93, "lower_mark_eV": -4.5, "upper_mark_eV": -0.5}, "Co 3d": {"electrons_per_atom": 7.9, "centre_eV": -1.76, "lower_mark_eV": -3.3, "upper_mark_eV": -0.6}, "Zn 3d": {"electrons_per_atom": 9.9, "centre_eV": -6.93, "lower_mark_eV": -7.1, "upper_mark_eV": -6.5}}, "states_at_the_fermi_level_per_eV_per_atom": 0.44, "mean_states_per_eV_per_atom_in_ranges_from_the_fermi_level": {"−1.5 to 0 eV": 1.59, "−0.3 to 0 eV": 0.58, "0 to 0.3 eV": 0.3, "0 to 1.5 eV": 0.4}, "shares_at_the_fermi_level_percent": {"Co 3d": 52, "Ti 3d": 23, "Zn 3d": 1, "the rest": 24}, "states_at_the_fermi_level_per_eV_per_atom_of_its_element": {"Ti 3d": 0.4, "Co 3d": 0.46, "Zn 3d": 0.022}}, "structure": {"cell": {"a": 5.803}, "sites": [["Ti", "4a", 0, 0, 0], ["Co", "8c", 0.25, 0.25, 0.25], ["Zn", "4b", 0.5, 0.5, 0.5]], "relaxed_in": "r²SCAN", "starting_structure": "a calculated one from the Open Quantum Materials Database"}, "ground_state": {"method": "r²SCAN", "program": "our DFT code", "energy_above_hull_meV_per_atom": 0, "magnetic_order": "antiferromagnetic"}, "notes_on_the_results": {"notes": ["Within 1.5 eV of the Fermi level the density of states, per eV and atom and averaged over about 0.1 eV, is highest (2.57) at −1.10 eV. It stays above half of that from −1.48 to −0.53 eV. Within 1.5 eV of the Fermi level it is lowest (0.26) at +0.35 eV.", "The remaining notes are on the crystal's structure and ground state.", "In its magnetic order, a distortion strains the crystal by up to 1.9%, which is averaged out in the structure that is given."]}, "run_times": {"this_property": ["Our DFT code, r²SCAN single point with density of states (8 atoms, 486 k-points, 3,072-point k-mesh for the density of states, spin-polarised): 39 s on 16 vCPUs (AMD EPYC)."]}}